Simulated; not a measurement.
{"material": "amorphous Si₀.₉Mg₀.₁O₁.₉ on InSb", "family": "amorphous insulators on silicon, germanium and other cubic channels", "design": {"channel": "InSb", "host": "Si", "guest": "Mg", "share": 0.1, "nitrogen": 0}, "what": "one cell of amorphous Si₀.₉Mg₀.₁O₁.₉", "formula": "Mg4O76Si36", "method": "Quenched from the melt with the learned potential PET-MAD, which also gave the vibrations, and relaxed with its cell in r²SCAN (our DFT code). The gap with vibrations is from one snapshot, so its difference from the gap at rest is noisy. A gap is at Γ. It passes over one filled level for every 20 anions, and up to as many empty ones that are spread over fewer than ten atoms. The optical permittivity is from r²SCAN in VASP.", "check_against_measurements": {"summary": "This method failed its check, against internal photoemission from one group on 12 channels and photoemission from seven groups on silicon. Between channels, a change in the insulator's conduction edge over the channel's valence edge was 0.68 eV off (root mean square), where 0.5 was allowed and predicting no change gives 0.70. A change of insulator was 0.69 eV off for electrons, against 0.64, and 0.87 for holes, against 0.92. Without silica, both were about twice as far off as predicting no change. Against internal photoemission, the conduction edges of insulators other than silica lay 0.5 eV too low on silicon, on average, and 0.5 eV too high on germanium. Barriers for holes were 0.7 eV too high on average, and Al₂O₃'s and HfO₂'s on silicon 0.9 to 2.3 eV too high. Nine of the alloy channels weren't compared, SiGe among them. The channel's gap, which the barrier for electrons subtracts, is unchecked, as are the density, the permittivity and the bonds.", "properties": {}}, "caveats": ["By our own rule, a cell is partly crystallised if its cations' strongest Bragg peak is over half a perfect crystal's. Glassy ones have 0.15 to 0.4 of it, and some lie between.", "The hybrid's gaps of these glasses can miss those of real films by about 2 eV either way. Silica's is 9.9 eV against a measured 8.9 (Afanas'ev and Stesmans, 2000)."], "quench_ps": 13.8, "partly_crystallised": false, "density_g_cm3": 2.314, "optical_permittivity_zz": 2.203, "gap_ev": {"r2scan": 5.206, "hse06": 6.31, "dielectric_dependent_pbe0": 9.175, "dielectric_dependent_pbe0_with_vibrations": 9.197}, "cations": {"Mg": {"anions_around": 4.0, "median_bond_angstrom": 1.978}, "Si": {"anions_around": 4.0, "median_bond_angstrom": 1.619}}, "largest_force_left_ev_angstrom": 0.023, "structure_from_learned_potential": {"lattice_angstrom": [[11.887, 0.0, 0.0], [0.0, 11.887, 0.0], [0.0, 0.0, 11.887]], "sites_fractional": [["O", 0.2818, 0.8115, 0.3799], ["O", 0.1293, 0.6716, 0.6848], ["O", 0.5775, 0.4642, 0.5732], ["O", 0.4854, 0.0692, 0.5783], ["Si", 0.4429, 0.7093, 0.8515], ["Si", 0.8599, 0.0449, 0.1049], ["Si", 0.8349, 0.3855, 0.3818], ["Si", 0.1528, 0.5383, 0.1955], ["O", 0.6819, 0.3321, 0.074], ["O", 0.0676, 0.5424, 0.5152], ["O", 0.2552, 0.1344, 0.8886], ["Si", 0.5651, 0.9236, 0.8626], ["O", 0.7957, 0.8605, 0.6653], ["O", 0.0591, 0.4654, 0.7234], ["Si", 0.0832, 0.3307, 0.7395], ["Si", 0.1749, 0.0226, 0.8819], ["Si", 0.7854, 0.6039, 0.7086], ["O", 0.0659, 0.5651, 0.0927], ["O", 0.9068, 0.6101, 0.6471], ["Si", 0.476, 0.9495, 0.6379], ["O", 0.8376, 0.8379, 0.277], ["Si", 0.9789, 0.178, 0.2978], ["O", 0.5504, 0.7894, 0.8464], ["Si", 0.5371, 0.5069, 0.9204], ["O", 0.1305, 0.9023, 0.2278], ["O", 0.5681, 0.2559, 0.4955], ["Si", 0.3388, 0.1388, 0.3434], ["O", 0.9229, 0.2843, 0.3568], ["O", 0.8739, 0.3739, 0.0849], ["O", 0.0237, 0.1014, 0.3994], ["O", 0.1652, 0.9864, 0.0157], ["O", 0.0044, 0.6681, 0.8964], ["O", 0.8319, 0.7074, 0.0247], ["Si", 0.985, 0.1056, 0.7251], ["O", 0.4181, 0.2667, 0.6603], ["O", 0.9551, 0.7104, 0.426], ["O", 0.2271, 0.2833, 0.0524], ["O", 0.6908, 0.9612, 0.8324], ["O", 0.0553, 0.0747, 0.836], ["Si", 0.0909, 0.908, 0.0968], ["Si", 0.6248, 0.9022, 0.1038], ["Si", 0.0137, 0.9972, 0.486], ["O", 0.5503, 0.9253, 0.2107], ["Si", 0.3322, 0.594, 0.026], ["O", 0.9069, 0.5009, 0.3716], ["O", 0.4922, 0.5846, 0.8162], ["O", 0.7455, 0.3836, 0.2799], ["O", 0.7425, 0.7804, 0.4684], ["Si", 0.6996, 0.365, 0.7919], ["O", 0.1041, 0.7793, 0.0513], ["Si", 0.3893, 0.8051, 0.4668], ["Si", 0.8835, 0.7338, 0.9023], ["Si", 0.2293, 0.2639, 0.9185], ["O", 0.6853, 0.6671, 0.6401], ["O", 0.1039, 0.5986, 0.306], ["O", 0.112, 0.9088, 0.4566], ["O", 0.6341, 0.5823, 0.9784], ["O", 0.7669, 0.3674, 0.4963], ["Si", 0.1963, 0.9122, 0.348], ["Mg", 0.7907, 0.9878, 0.3212], ["O", 0.6557, 0.0232, 0.3842], ["Si", 0.0952, 0.6559, 0.9961], ["O", 0.9869, 0.2414, 0.7017], ["Si", 0.0395, 0.5782, 0.6436], ["O", 0.8964, 0.932, 0.4591], ["O", 0.3502, 0.2011, 0.4637], ["O", 0.7864, 0.3017, 0.8767], ["O", 0.5541, 0.9486, 0.9954], ["Si", 0.8108, 0.9357, 0.777], ["O", 0.0752, 0.2062, 0.2066], ["O", 0.4823, 0.8852, 0.4095], ["O", 0.6426, 0.7666, 0.0993], ["Si", 0.3233, 0.3476, 0.7114], ["Si", 0.4571, 0.1988, 0.5486], ["O", 0.8406, 0.1536, 0.0254], ["O", 0.8812, 0.0996, 0.2335], ["Mg", 0.2427, 0.5847, 0.7671], ["O", 0.2535, 0.0341, 0.349], ["O", 0.9639, 0.9611, 0.0841], ["O", 0.1986, 0.3026, 0.672], ["O", 0.2761, 0.5866, 0.1499], ["Si", 0.6972, 0.7967, 0.5946], ["Si", 0.7585, 0.4207, 0.1514], ["Si", 0.7117, 0.6554, 0.0645], ["Mg", 0.4629, 0.5651, 0.6081], ["Si", 0.0074, 0.5873, 0.4023], ["Si", 0.7978, 0.2831, 0.01], ["O", 0.3981, 0.7058, 0.9834], ["O", 0.5822, 0.866, 0.6137], ["O", 0.3226, 0.3385, 0.8505], ["O", 0.7945, 0.6772, 0.8209], ["Si", 0.5405, 0.9832, 0.334], ["O", 0.5862, 0.3943, 0.8648], ["O", 0.4176, 0.6834, 0.5084], ["Si", 0.1895, 0.2795, 0.1823], ["O", 0.2153, 0.6007, 0.9412], ["O", 0.6744, 0.2918, 0.6822], ["O", 0.7589, 0.4788, 0.7478], ["O", 0.8908, 0.8656, 0.866], ["O", 0.4595, 0.091, 0.31], ["Mg", 0.2334, 0.8172, 0.6909], ["O", 0.3342, 0.4791, 0.6805], ["O", 0.1635, 0.4068, 0.2217], ["O", 0.3415, 0.7195, 0.7651], ["O", 0.108, 0.3109, 0.8729], ["Si", 0.6439, 0.3512, 0.5592], ["O", 0.3619, 0.8827, 0.5886], ["O", 0.7428, 0.976, 0.1147], ["Si", 0.8602, 0.8041, 0.4025], ["O", 0.86, 0.0581, 0.7475], ["O", 0.7417, 0.5561, 0.154], ["O", 0.4245, 0.4942, 0.0028], ["O", 0.0293, 0.0403, 0.6129], ["O", 0.4747, 0.9748, 0.7737], ["O", 0.2122, 0.9248, 0.8026], ["O", 0.2914, 0.2286, 0.2536]]}, "structure_after_r2scan": {"lattice_angstrom": [[11.851, 0.085, 0.066], [0.085, 11.716, 0.012], [0.066, 0.012, 12.012]], "sites_fractional": [["O", 0.287, 0.8145, 0.3809], ["O", 0.1283, 0.6749, 0.6792], ["O", 0.5858, 0.4624, 0.5802], ["O", 0.48, 0.0694, 0.5759], ["Si", 0.4406, 0.7084, 0.8517], ["Si", 0.8619, 0.0401, 0.1054], ["Si", 0.8364, 0.3855, 0.3795], ["Si", 0.1488, 0.5358, 0.1921], ["O", 0.6836, 0.325, 0.0767], ["O", 0.0669, 0.5445, 0.5106], ["O", 0.2539, 0.1348, 0.8821], ["Si", 0.5575, 0.9284, 0.8641], ["O", 0.7927, 0.8609, 0.6715], ["O", 0.0605, 0.4681, 0.7192], ["Si", 0.0832, 0.3315, 0.7382], ["Si", 0.1739, 0.0225, 0.8801], ["Si", 0.7876, 0.6033, 0.7117], ["O", 0.0631, 0.5649, 0.0905], ["O", 0.9061, 0.613, 0.6439], ["Si", 0.4712, 0.9515, 0.6407], ["O", 0.8272, 0.8494, 0.2847], ["Si", 0.9788, 0.1749, 0.2929], ["O", 0.5459, 0.792, 0.8471], ["Si", 0.5394, 0.5022, 0.9182], ["O", 0.1433, 0.9106, 0.2277], ["O", 0.5762, 0.2537, 0.4991], ["Si", 0.3377, 0.1424, 0.3443], ["O", 0.9301, 0.2884, 0.3485], ["O", 0.8739, 0.3745, 0.086], ["O", 0.0162, 0.0982, 0.3975], ["O", 0.1666, 0.9896, 0.0135], ["O", 0.0096, 0.6789, 0.899], ["O", 0.8328, 0.7002, 0.0263], ["Si", 0.9836, 0.1056, 0.7245], ["O", 0.4207, 0.2686, 0.6587], ["O", 0.9523, 0.7143, 0.4218], ["O", 0.2253, 0.2813, 0.0487], ["O", 0.6819, 0.9694, 0.8308], ["O", 0.053, 0.0738, 0.8342], ["Si", 0.0996, 0.9097, 0.0995], ["Si", 0.6256, 0.9029, 0.0993], ["Si", 0.0109, 0.9955, 0.4873], ["O", 0.5613, 0.924, 0.2128], ["Si", 0.332, 0.5887, 0.0243], ["O", 0.9034, 0.5045, 0.3704], ["O", 0.4939, 0.5827, 0.8164], ["O", 0.7448, 0.3799, 0.2815], ["O", 0.7392, 0.7798, 0.4759], ["Si", 0.706, 0.3603, 0.7924], ["O", 0.1168, 0.7782, 0.0578], ["Si", 0.3933, 0.8056, 0.4677], ["Si", 0.883, 0.7355, 0.9061], ["Si", 0.2279, 0.2653, 0.9155], ["O", 0.6838, 0.6669, 0.6488], ["O", 0.1013, 0.5987, 0.302], ["O", 0.1076, 0.9039, 0.4535], ["O", 0.6384, 0.5754, 0.9738], ["O", 0.774, 0.3619, 0.4957], ["Si", 0.199, 0.916, 0.3513], ["Mg", 0.791, 0.0018, 0.3366], ["O", 0.6496, 0.035, 0.3866], ["Si", 0.0981, 0.6577, 0.9975], ["O", 0.9866, 0.2433, 0.7009], ["Si", 0.0396, 0.5809, 0.6382], ["O", 0.8909, 0.9336, 0.4673], ["O", 0.3588, 0.2135, 0.4572], ["O", 0.7922, 0.2996, 0.8794], ["O", 0.5478, 0.9518, 0.9966], ["Si", 0.8045, 0.9399, 0.7805], ["O", 0.0764, 0.1954, 0.2011], ["O", 0.488, 0.8832, 0.4099], ["O", 0.6387, 0.765, 0.0895], ["Si", 0.3232, 0.3484, 0.7108], ["Si", 0.4602, 0.2023, 0.5465], ["O", 0.8506, 0.1513, 0.0259], ["O", 0.8773, 0.1001, 0.2322], ["Mg", 0.2384, 0.5855, 0.7667], ["O", 0.2492, 0.0416, 0.3669], ["O", 0.969, 0.9556, 0.0915], ["O", 0.2001, 0.3, 0.6727], ["O", 0.2741, 0.5797, 0.1468], ["Si", 0.6954, 0.797, 0.6015], ["Si", 0.7557, 0.4164, 0.1534], ["Si", 0.7097, 0.6507, 0.0617], ["Mg", 0.4658, 0.5633, 0.6103], ["Si", 0.0054, 0.5892, 0.3991], ["Si", 0.802, 0.2808, 0.0114], ["O", 0.3958, 0.7032, 0.9826], ["O", 0.5792, 0.8676, 0.6184], ["O", 0.3214, 0.341, 0.8484], ["O", 0.8001, 0.6751, 0.8235], ["Si", 0.5418, 0.9833, 0.3331], ["O", 0.5892, 0.3878, 0.862], ["O", 0.4219, 0.6822, 0.5098], ["Si", 0.187, 0.2749, 0.1774], ["O", 0.2158, 0.5965, 0.9404], ["O", 0.6855, 0.2857, 0.6832], ["O", 0.7654, 0.4756, 0.7494], ["O", 0.8808, 0.8704, 0.873], ["O", 0.4526, 0.085, 0.3027], ["Mg", 0.2318, 0.8166, 0.6888], ["O", 0.333, 0.4811, 0.6788], ["O", 0.1543, 0.4021, 0.2184], ["O", 0.3401, 0.7185, 0.7657], ["O", 0.1062, 0.3144, 0.8708], ["Si", 0.6526, 0.3474, 0.5628], ["O", 0.3607, 0.8832, 0.5881], ["O", 0.7452, 0.9723, 0.0994], ["Si", 0.8533, 0.8077, 0.4058], ["O", 0.8576, 0.0608, 0.7471], ["O", 0.7325, 0.553, 0.1554], ["O", 0.4272, 0.4889, 0.0012], ["O", 0.0291, 0.0399, 0.6121], ["O", 0.4667, 0.9792, 0.7747], ["O", 0.2116, 0.9218, 0.8029], ["O", 0.2892, 0.2275, 0.2504]]}, "run_times": ["r²SCAN and HSE06 on the channel's crystal in our DFT code (8 atoms): 59 s on 16 vCPUs (AMD EPYC).", "melt, quench and vibrations of the glass with PET-MAD, 6 runs (116 atoms): 1,085 to 1,237 s each on 4 vCPUs (Intel Xeon).", "r²SCAN relaxation of the glass in our DFT code, 6 runs (116 atoms): 180 to 485 s each on 16 vCPUs (AMD EPYC, Intel Xeon).", "levels of the glass in our DFT code, once with HSE06 and twice with dielectric-dependent PBE0, 6 runs (116 atoms): 208 to 313 s each on 16 vCPUs (AMD EPYC).", "melt and quench of the insulator on the channel with PET-MAD, 10 runs (303 atoms): 1,390 to 2,011 s each on 16 vCPUs (AMD EPYC).", "r²SCAN relaxation of the stack in our DFT code, 10 runs (303 atoms): 459 to 1,261 s each on 16 vCPUs (AMD EPYC, Intel Xeon)."]}